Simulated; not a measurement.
{"formula": "SrCaCdBr6", "space_group": "P-31c", "property": "relaxed structure and formation energy", "method": {"name": "r²SCAN+rVV10", "program": "dft"}, "notes": ["A learned potential took the relaxation's first steps, and DFT finished it. No distortion of lower symmetry was looked for, except any that an order of spins or orbitals brings, so the crystal may be unstable against one.", "The hull is built from a list of measured and predicted phases of these elements, in the same method. Most of those were relaxed by a learned potential and then loosely by DFT, which in a few left the potential's cell as it was.", "Our list of phases has no other structure of this formula, so none was compared.", "The gap of a halide in r²SCAN+rVV10 is typically 25 to 35% too narrow, by our tests."], "values": {"formation_energy_eV_per_atom": -1.89, "energy_above_hull_meV_per_atom": 34, "cohesive_energy_eV_per_atom": 3.49, "band_gap_eV": 4.03, "gap_is_direct": true, "least_direct_gap_eV": 4.03, "density_g_per_cm3": 4.07, "volume_Å3_per_atom": 32.64, "magnetic_order": "none", "dimensions_of_bonding": 3, "is_polar": false, "nearest_neighbours_Å": {"Cd–Br": 2.78, "Ca–Br": 2.87, "Sr–Br": 3.05}, "neighbours": {"Sr": "6 Br at 3.05 Å [SrBr₆ octahedron]", "Ca": "6 Br at 2.87 Å [CaBr₆ octahedron, angles 84 to 93°]", "Cd": "6 Br at 2.78 Å [CdBr₆ octahedron]", "Br": "1 Cd at 2.78 Å, 1 Ca at 2.87 Å and 1 Sr at 3.05 Å"}, "lowest_mixture_of_other_formulas": [{"formula": "CdBr2", "space_group": "P6_3mc", "share_of_atoms": 0.333, "formation_energy_eV_per_atom": -1.048, "structure_is_from": "the Materials Project"}, {"formula": "SrBr2", "space_group": "P4/n", "share_of_atoms": 0.333, "formation_energy_eV_per_atom": -2.424, "structure_is_from": "the Materials Project"}, {"formula": "CaBr2", "space_group": "R-3m", "share_of_atoms": 0.333, "formation_energy_eV_per_atom": -2.298, "structure_is_from": "Alexandria"}], "energy_above_that_mixture_meV_per_atom": 34}, "structure": {"cell": {"a": 7.183, "c": 13.148}, "sites": [["Sr", "2b", 0, 0, 0], ["Ca", "2c", "1/3", "2/3", 0.25], ["Cd", "2d", "2/3", "1/3", 0.25], ["Br", "12i", 0.0108, 0.3589, 0.628]], "relaxed_in": "r²SCAN+rVV10", "before_relaxation": {"source": "a calculated one from the Alexandria database", "space_group": "P-31c", "cell": {"a": 7.306, "c": 13.385}, "sites": [["Sr", "2b", 0, 0, 0], ["Ca", "2c", "1/3", "2/3", 0.25], ["Cd", "2d", "2/3", "1/3", 0.25], ["Br", "12i", 0.0096, 0.3571, 0.6294]]}}, "notes_on_the_results": {"notes": ["Through its 6 Br, Sr shares corners with 6 Ca and 6 Cd. Through its 6 Br, Ca shares edges with 3 Cd, and corners with 6 Sr. Through its 6 Br, Cd shares edges with 3 Ca, and corners with 6 Sr.", "The formation energy is relative to fcc Sr (ferromagnetic in r²SCAN+rVV10, unlike the real metal; the moments lower that metal by about 8 meV per Sr atom), fcc Ca, hcp Cd and solid Br₂.", "The CaBr₂ in the mixture lies 7 meV per atom below a measured form, which is in space group Pnnm (COD 4031227).", "No moments survive from a start with parallel spins.", "The band gap is direct, at Γ."], "on_the_method": {"known_error": "On compounds with a large volume per atom in our tests, it missed measured formation enthalpies by 0.06 eV per atom and volumes by 1.7% on average. Its competing phases and elements may have used any of our builds. Put on one zero, their energies agreed within 0.13 meV per atom in nine of ten, but about one magnetic run in fifty ended in another state."}}, "run_times": {"relaxation_and_ground_state": ["The learned potential PET-MAD, first guess at the structure, which DFT may not use (18 atoms): 13 s on 4 vCPUs (Intel Xeon).", "r²SCAN+rVV10 single point, 2 runs (18 atoms): 6 s (75 k-points) and 10 s (32 k-points, spin-polarised) on 16 vCPUs (Intel Xeon).", "r²SCAN+rVV10 relaxation (18 atoms, 32 k-points, 5 steps): 15 s on 16 vCPUs (Intel Xeon).", "r²SCAN+rVV10 single point with band energies (18 atoms, 32 k-points, bands at 24 k-points): 13 s on 16 vCPUs (Intel Xeon).", "r²SCAN+rVV10 single point with band energies (18 atoms, 32 k-points, bands at 4 k-points): 33 s on 4 vCPUs (Intel Xeon).", "Together these used 15 vCPU-minutes."]}}